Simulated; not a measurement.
{"formula": "K3B6O10Br", "space_group": "R3m", "property": "the gap and the moments in a hybrid functional", "method": {"name": "a hybrid functional, starting from the crystal as relaxed in r²SCAN", "program": "dft", "settings": {"hybrid": "PBE0"}, "run_in": "PBE0", "as_run": ["The DFT code calculated the crystal as relaxed in r²SCAN, with no atom moved, in PBE0, which has 25% exact exchange at every range, with the rest of exchange and correlation from PBE."], "in_general": "Bands and any moments are made self-consistent in the hybrid from the ground state's magnetic order, with atoms held and without spin–orbit coupling. The less a crystal screens, the more exact exchange it needs. In our tests against 125 nonmagnetic solids' measured gaps, HSE06 was mostly nearer where PBE0 gave under 5 eV, which averaged 0.5 too wide. PBE0 was nearer above. Beyond 6.5 eV both fell short. The DFT code gives the levels and the moments, and our own scripts find the band edges among them."}, "notes": ["The DFT code calculated the crystal as relaxed in r²SCAN, with no atom moved, in PBE0, which has 25% exact exchange at every range, with the rest of exchange and correlation from PBE."], "structure": {"cell": {"a": 10.114, "c": 8.859}, "sites": [["K", "9b", 0.1527, 0.8473, 0], ["B", "9b", 0.1501, 0.8499, 0.5538], ["B", "9b", 0.2461, 0.7539, 0.3359], ["O", "3a", 0, 0, 0.6624], ["O", "9b", 0.2222, 0.7778, 0.4928], ["O", "18c", 0.1002, 0.4328, 0.2572], ["Br", "3a", 0, 0, 0.2205]], "relaxed_in": "r²SCAN", "starting_structure": "a measured one from the Crystallography Open Database"}, "values": {"band_gap_by_PBE0_in_eV": 7.39}, "notes_on_the_results": {"notes": ["Band gap (PBE0): 7.39 eV, direct, at Γ. r²SCAN's own gap is 5.93 eV, and direct."]}, "run_times": {"this_calculation": ["PBE0 single point with band energies (20 atoms, 3×3×3 k-mesh, bands at 3 k-points): 19 s on 16 vCPUs (AMD EPYC)."]}}